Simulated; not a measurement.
{"material": "amorphous SiO₂/largely crystalline HfO₂ with an oxide layer of 50% Ce and 50% Sr", "family": "dipole layers between amorphous silica and largely crystalline hafnia", "design": {"dopant": "Sr", "codopant": "Ce", "share": 50}, "added_cations_1e14_per_cm2": {"Ce": 3.63, "Sr": 3.63}, "method": "Learned potentials made this structure. NEP89 quenched the two films, and PET-MAD relaxed them, and then, with every mass set to 25 u, melted the middle of the stack at 5000 K, held it at 3200 K for 4.5 ps, cooled it to 1400 K in 9 ps and then to 100 K, and relaxed it. r²SCAN at 500 eV (PAW, Γ point, dipole correction) then relaxed it for up to 12 steps, towards 0.12 eV/Å. Atoms tagged 0 stayed where the potentials put them, and those tagged 2 moved as one body. The undoped stacks' and crystalline oxides' values were calculated beforehand in the DFT code, with the same PAW files. A threshold shift is the vacuum step of a blank, which is the same stack with a layer of HfO₂, less this stack's.", "check_against_measurements": "This method missed its check: for six elements, differences between mean shifts were 0.32 V off, where 0.25 was allowed and predicting no change gives 0.44. That supports a large change's direction, and not its size. The other quantities are unchecked. No measured shift was compared for Ce. Measured with Sr alone, in other stacks: the most negative of five caps of unknown dose (Kirsch et al., Applied Physics Letters, 2008), whose shifts were 0.25 to 0.6 V in size (Sivasubramani et al., VLSI Symposium 2007).", "limits": "There is no silicon channel, gate metal or fixed charge, and the layer was put at the interface by hand. The potentials have no explicit long-range electrostatics. PET-MAD's energies favour large dipoles more than r²SCAN's do, so it probably exaggerates differences between layers. The slab's free faces can set its gap. The melt's height is fixed by an assumed volume for each oxide, which the added thickness mostly repeats.", "note": "This is one small glass. Its step scatters from glass to glass by 0.6 to 1.2 V, depending on the layer, so only the mean of many is a prediction. A state's shares are as the DFT code divides it among the atoms, and another division would give other shares.", "zero_of_the_shifts": "The blank only adds HfO₂ to HfO₂, which should shift nothing, yet its vacuum step lies 0.26 ± 0.05 V from that of the stack with no layer, for an unknown cause. So the zero of these shifts is unsure by about that much, and those from the blank were mostly more negative than the measured ones.", "threshold_shift_of_all_cells_V": {"mean": -0.709, "standard_error": 0.071, "cells": 123, "mean_from_the_stack_with_no_layer": -0.44}, "r2SCAN": {"vacuum_step_hafnia_less_silica_eV": -0.707, "slab_gap_eV": 1.41, "highest_filled_state_shares": {"O": 0.96, "Si": 0.0, "Hf": 0.04, "Sr": 0.0, "Ce": 0.0}, "lowest_empty_state_shares": {"O": 0.04, "Si": 0.0, "Hf": 0.0, "Sr": 0.0, "Ce": 0.96}, "threshold_shift_V": -0.522, "largest_force_left_eV_per_angstrom": 0.772, "dopants": {"Ce": {"effective_coordination_number": 4.79, "oxygen_bond_angstrom": 2.214, "share_of_its_oxygens_on_Si": 0.22, "share_of_its_oxygens_on_Hf": 0.61}, "Sr": {"effective_coordination_number": 5.14, "oxygen_bond_angstrom": 2.511, "share_of_its_oxygens_on_Si": 0.44, "share_of_its_oxygens_on_Hf": 0.61}}, "Si_O_Si_bridges": 44, "oxygens_on_one_Si": 8, "O_O_bonds": 0}, "structure_from_the_learned_potentials": {"cell_angstrom": [10.5, 10.5, 29.0], "elements": "O Si O O Si Si O O O O O Si O Si O Si O O Si O O O O Si Si O Si O Si O Si O O O Si Si O O Si O O O Si O Si O Si Si Si O O O Si Si O O O Si O O O O O O O Si O O O O O O O O O Hf Hf O O O O O O O O Hf O O O O O O O Hf O O O O O O Hf Hf O O O O Hf O Hf Hf O O O Hf Hf O O O O Hf O O O Hf O Hf O O O Hf Hf Hf O Hf O Hf O Hf Hf Hf Hf O O Hf Sr Ce Sr O Ce O Ce Sr O O O O O O O Ce O O O Sr", "tags": "10000011001001100010110110111100101010111001000100110000111000100000101021221112222212211222121221111221111112211112122111212222222222111122111111111111111111111111", "positions_angstrom": [[8.39, 9.207, 9.568], [5.124, 1.172, 6.164], [5.323, 3.706, 8.502], [8.865, 1.651, 5.867], [7.66, 2.62, 6.386], [10.136, 1.412, 6.837], [8.381, 10.097, 16.506], [3.553, 0.449, 10.356], [8.237, 4.099, 6.133], [4.528, 6.225, 8.508], [0.805, 8.002, 12.496], [8.641, 9.618, 7.994], [7.549, 8.554, 5.142], [3.818, 0.46, 11.957], [3.308, 1.861, 12.551], [0.167, 6.698, 8.528], [8.772, 8.165, 7.292], [3.753, 8.69, 8.969], [2.806, 9.929, 9.349], [9.89, 0.076, 7.715], [8.725, 3.979, 9.982], [5.472, 0.29, 12.158], [0.75, 8.021, 7.732], [8.534, 5.196, 11.115], [1.212, 7.906, 10.958], [2.434, 0.303, 8.028], [7.532, 8.1, 10.488], [8.096, 6.554, 10.375], [3.093, 5.482, 11.245], [3.373, 4.516, 9.976], [5.025, 7.752, 8.552], [9.002, 6.321, 5.324], [6.234, 1.891, 10.242], [10.246, 2.674, 7.866], [9.654, 1.364, 11.885], [6.013, 2.256, 8.699], [7.601, 4.827, 12.353], [3.163, 4.462, 7.105], [9.889, 2.932, 9.449], [1.971, 4.602, 12.19], [5.967, 2.715, 12.85], [3.552, 1.296, 5.784], [1.809, 5.321, 6.802], [8.012, 1.28, 12.185], [9.44, 5.14, 6.352], [1.423, 5.681, 8.355], [2.34, 0.419, 6.418], [0.544, 4.014, 11.655], [8.935, 7.883, 5.683], [7.305, 10.165, 7.269], [1.56, 9.304, 10.196], [10.296, 0.135, 12.652], [4.047, 4.688, 8.497], [1.264, 8.144, 6.183], [5.156, 1.198, 7.802], [0.493, 4.634, 6.082], [6.078, 7.994, 9.735], [6.44, 1.577, 11.816], [9.708, 1.518, 10.255], [9.471, 5.82, 7.829], [0.996, 1.225, 6.012], [10.416, 8.448, 5.279], [0.733, 3.582, 10.116], [2.024, 6.709, 5.936], [6.22, 2.295, 5.674], [6.49, 9.203, 6.221], [7.465, 2.416, 7.99], [5.609, 8.139, 7.077], [0.06, 7.178, 10.045], [2.268, 9.375, 5.895], [10.375, 2.766, 12.481], [5.518, 10.246, 5.486], [4.479, 5.017, 23.808], [6.039, 6.816, 17.908], [6.963, 10.266, 22.04], [8.438, 3.266, 23.427], [8.43, 0.872, 18.118], [3.26, 5.414, 19.247], [5.631, 8.55, 20.187], [1.713, 3.263, 22.041], [4.481, 8.515, 23.804], [6.96, 3.267, 22.044], [9.686, 3.275, 21.84], [4.481, 1.516, 23.805], [8.763, 5.291, 15.635], [5.848, 5.017, 22.335], [4.439, 10.268, 21.848], [5.614, 1.527, 20.239], [9.712, 10.081, 18.772], [1.714, 6.763, 22.044], [2.039, 1.511, 23.855], [9.733, 1.518, 23.793], [4.578, 9.337, 17.492], [0.6, 5.013, 22.326], [2.69, 4.023, 15.224], [7.293, 8.517, 23.856], [2.038, 5.011, 23.856], [3.557, 6.523, 16.616], [8.397, 7.684, 17.406], [0.645, 1.662, 20.19], [1.166, 10.273, 19.534], [0.603, 8.512, 22.324], [4.435, 6.768, 21.849], [3.152, 7.9, 19.118], [10.282, 8.722, 15.059], [5.883, 5.064, 20.203], [1.388, 9.702, 13.861], [5.41, 4.306, 15.028], [6.585, 8.805, 17.037], [0.604, 1.512, 22.323], [7.294, 1.515, 23.854], [1.4, 9.713, 17.585], [8.102, 2.381, 19.546], [2.886, 8.396, 16.956], [1.516, 6.654, 19.393], [2.039, 8.514, 23.855], [6.648, 4.078, 17.567], [6.962, 6.766, 22.045], [1.716, 10.264, 22.038], [9.987, 3.371, 19.358], [3.014, 0.596, 19.424], [8.557, 2.245, 14.862], [9.732, 5.018, 23.8], [6.296, 3.284, 19.401], [9.734, 8.515, 23.796], [8.439, 6.764, 23.428], [4.434, 3.271, 21.85], [9.686, 6.767, 21.839], [7.292, 5.016, 23.858], [3.184, 3.262, 23.434], [8.44, 10.264, 23.425], [5.851, 1.515, 22.333], [9.689, 10.267, 21.839], [3.186, 10.262, 23.431], [1.455, 3.352, 18.224], [7.91, 5.679, 17.392], [0.824, 8.406, 20.209], [4.836, 6.77, 19.604], [3.185, 6.762, 23.434], [5.852, 8.516, 22.333], [4.867, 10.304, 19.502], [6.569, 0.039, 18.31], [0.804, 4.883, 20.22], [10.033, 8.82, 17.032], [0.625, 6.506, 14.45], [2.723, 3.083, 19.762], [0.626, 2.582, 15.789], [2.534, 6.929, 10.857], [3.954, 3.622, 13.547], [1.595, 0.708, 14.947], [4.197, 4.653, 16.866], [8.23, 9.815, 13.968], [9.688, 2.311, 17.636], [4.264, 5.606, 12.336], [4.457, 3.052, 18.45], [2.438, 8.338, 15.015], [9.055, 5.019, 18.778], [3.168, 9.7, 12.713], [10.044, 5.275, 11.856], [7.59, 3.805, 14.31], [7.325, 8.505, 12.015], [6.311, 8.67, 15.152], [0.881, 7.163, 17.55], [5.075, 8.019, 13.141]]}, "structure_after_r2SCAN": {"cell_angstrom": [10.5, 10.5, 29.0], "elements": "O Si O O Si Si O O O O O Si O Si O Si O O Si O O O O Si Si O Si O Si O Si O O O Si Si O O Si O O O Si O Si O Si Si Si O O O Si Si O O O Si O O O O O O O Si O O O O O O O O O Hf Hf O O O O O O O O Hf O O O O O O O Hf O O O O O O Hf Hf O O O O Hf O Hf Hf O O O Hf Hf O O O O Hf O O O Hf O Hf O O O Hf Hf Hf O Hf O Hf O Hf Hf Hf Hf O O Hf Sr Ce Sr O Ce O Ce Sr O O O O O O O Ce O O O Sr", "tags": "10000011001001100010110110111100101010111001000100110000111000100000101021221112222212211222121221111221111112211112122111212222222222111122111111111111111111111111", "positions_angstrom": [[8.401, 9.178, 9.552], [5.124, 1.172, 6.164], [5.323, 3.706, 8.502], [8.865, 1.651, 5.867], [7.66, 2.62, 6.386], [10.136, 1.412, 6.837], [8.69, 9.918, 16.057], [3.64, 0.532, 10.215], [8.237, 4.099, 6.133], [4.528, 6.225, 8.508], [0.884, 7.996, 12.452], [8.641, 9.618, 7.994], [7.549, 8.554, 5.142], [3.962, 0.526, 11.795], [3.557, 1.953, 12.408], [0.167, 6.698, 8.528], [8.772, 8.165, 7.292], [3.753, 8.69, 8.969], [2.828, 9.948, 9.334], [9.89, 0.076, 7.715], [8.72, 3.909, 9.914], [5.591, 0.201, 11.99], [0.75, 8.021, 7.732], [8.454, 5.108, 11.04], [1.195, 7.95, 10.898], [2.434, 0.303, 8.028], [7.561, 8.005, 10.391], [8.046, 6.442, 10.23], [3.023, 5.548, 11.158], [3.366, 4.496, 9.972], [5.025, 7.752, 8.552], [9.002, 6.321, 5.324], [6.323, 1.944, 10.26], [10.246, 2.674, 7.866], [9.806, 1.325, 11.848], [6.013, 2.256, 8.699], [7.474, 4.661, 12.213], [3.163, 4.462, 7.105], [9.935, 2.924, 9.441], [1.938, 4.706, 12.171], [6.261, 2.472, 12.977], [3.552, 1.296, 5.784], [1.809, 5.321, 6.802], [8.189, 1.089, 12.129], [9.44, 5.14, 6.352], [1.423, 5.681, 8.355], [2.34, 0.419, 6.418], [0.518, 4.073, 11.654], [8.935, 7.883, 5.683], [7.305, 10.165, 7.269], [1.562, 9.362, 10.168], [10.546, 0.142, 12.574], [4.047, 4.688, 8.497], [1.264, 8.144, 6.183], [5.156, 1.198, 7.802], [0.493, 4.634, 6.082], [6.081, 7.997, 9.715], [6.628, 1.446, 11.786], [9.842, 1.499, 10.232], [9.471, 5.82, 7.829], [0.996, 1.225, 6.012], [10.416, 8.448, 5.279], [0.745, 3.619, 10.127], [2.024, 6.709, 5.936], [6.22, 2.295, 5.674], [6.49, 9.203, 6.221], [7.465, 2.416, 7.99], [5.609, 8.139, 7.077], [0.004, 7.226, 10.026], [2.268, 9.375, 5.895], [10.398, 2.779, 12.502], [5.518, 10.246, 5.486], [4.817, 5.104, 23.346], [6.202, 6.751, 17.442], [7.301, 10.352, 21.579], [8.776, 3.353, 22.965], [8.737, 1.138, 17.232], [3.609, 5.459, 18.929], [5.991, 8.649, 19.693], [2.051, 3.349, 21.58], [4.819, 8.601, 23.343], [7.298, 3.354, 21.583], [10.024, 3.361, 21.378], [4.819, 1.602, 23.343], [9.084, 5.252, 15.427], [6.186, 5.104, 21.873], [4.777, 10.355, 21.386], [5.95, 1.664, 19.795], [10.111, 10.437, 18.122], [2.052, 6.849, 21.582], [2.377, 1.597, 23.393], [10.071, 1.605, 23.332], [4.965, 9.45, 17.117], [0.938, 5.1, 21.865], [3.176, 4.057, 14.887], [7.631, 8.604, 23.394], [2.376, 5.097, 23.395], [3.464, 6.464, 16.266], [8.641, 7.719, 17.322], [1.023, 1.797, 19.742], [1.462, 10.389, 19.09], [0.941, 8.599, 21.862], [4.773, 6.855, 21.387], [3.489, 7.912, 18.682], [10.743, 8.595, 14.94], [6.228, 5.119, 19.745], [1.635, 9.687, 13.723], [5.788, 4.491, 14.679], [6.956, 8.863, 16.714], [0.942, 1.599, 21.862], [7.632, 1.602, 23.393], [1.785, 9.585, 17.247], [8.476, 2.315, 18.99], [3.331, 8.496, 16.639], [1.838, 6.697, 19.027], [2.377, 8.601, 23.393], [6.991, 4.09, 17.041], [7.3, 6.852, 21.583], [2.054, 10.35, 21.577], [10.282, 3.399, 18.987], [3.355, 0.645, 18.948], [8.492, 2.076, 15.229], [10.07, 5.105, 23.339], [6.768, 3.35, 18.95], [10.072, 8.601, 23.334], [8.777, 6.851, 22.966], [4.772, 3.358, 21.388], [10.024, 6.854, 21.378], [7.63, 5.102, 23.396], [3.522, 3.348, 22.972], [8.778, 10.351, 22.963], [6.189, 1.602, 21.872], [10.027, 10.353, 21.378], [3.524, 10.349, 22.969], [1.994, 3.468, 17.762], [8.194, 5.735, 17.145], [1.113, 8.513, 19.739], [5.165, 6.828, 19.242], [3.523, 6.849, 22.972], [6.19, 8.603, 21.871], [5.266, 10.443, 19.037], [6.938, 0.238, 17.776], [1.072, 4.946, 19.75], [10.321, 8.799, 16.855], [1.483, 6.43, 14.682], [3.14, 3.121, 19.341], [1.203, 2.693, 15.464], [2.467, 6.945, 10.665], [4.417, 3.757, 13.197], [1.838, 0.64, 14.873], [4.622, 4.795, 16.566], [8.659, 9.3, 13.662], [10.164, 2.555, 17.202], [4.242, 5.783, 12.177], [4.877, 3.155, 18.009], [2.974, 8.408, 14.673], [9.016, 4.935, 18.677], [3.265, 9.758, 12.462], [9.929, 5.248, 11.81], [7.868, 3.762, 14.316], [7.406, 8.345, 11.922], [6.602, 8.521, 14.883], [0.946, 7.022, 17.284], [5.158, 8.102, 12.996]]}, "run_times": ["melt and quench of 2 cells with the learned potential PET-MAD, 64 runs (164 atoms): 2,319 to 6,924 s each on 4 vCPUs (AMD EPYC, Intel Xeon).", "r²SCAN relaxation, 128 runs (164 atoms): 512 to 8,379 s each on 16 vCPUs (AMD EPYC, Intel Xeon).", "HSE06 single point, 4 runs (164 atoms): 915 to 1,430 s each on 16 vCPUs (Intel Xeon)."]}